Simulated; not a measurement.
{"formula": "CoNi3Si4", "space_group": "P2_1/m", "property": "vacancy", "of": {"defect": "Ni vacancy", "site": ["Ni", "2e", 0.507, 0.25, 0.5963], "charge": 0}, "method": {"name": "r²SCAN supercell, relaxed in a fixed cell", "program": "dft", "known_error": "In 25 pure metals the vacancy's energy was 0.3 eV from the measured one on average and up to 1.1 eV off; no alloy or metallic compound was checked, and of magnetic compounds only two oxides, whose O vacancies were 0.3 and 0.9 eV too high."}, "notes": ["It is in a supercell of 96 atoms that repeats every 10.2 Å.", "In the compound the chemical potential of Ni is at most its element's, and wherever it is lower, the vacancy costs less by as much.", "An element's sites are numbered in the order in which the structure lists them.", "The remaining notes are on the crystal's structure and ground state.", "r²SCAN puts the magnetic metals Cr, Fe and Co too low in energy beside many of their compounds, so one that has been made can seem unstable, most of all where that element is among its competing phases."], "values": {"formation_energy_with_its_atom_put_in_its_element_eV": 2.12, "the_same_with_no_atom_moved_eV": 2.34, "element_as": "ferromagnetic fcc Ni (space group Fm-3m)", "change_of_net_moment_muB": 0.0}, "structure": {"cell": {"a": 5.123, "b": 3.259, "c": 11.304, "beta": 90.16}, "sites": [["Co", "2e", 0.0051, 0.25, 0.1546], ["Ni", "2e", 0.0079, 0.25, 0.654], ["Ni", "2e", 0.506, 0.25, 0.0947], ["Ni", "2e", 0.507, 0.25, 0.5963], ["Si", "2e", 0.1712, 0.25, 0.9612], ["Si", "2e", 0.1805, 0.25, 0.4609], ["Si", "2e", 0.6812, 0.25, 0.2866], ["Si", "2e", 0.691, 0.25, 0.7926]], "relaxed_in": "r²SCAN", "starting_structure": "an ordered model of a disordered alloy, made by putting other elements into a structure from the Materials Project or the Crystallography Open Database and relaxing it with the learned potential PET-OMat"}, "ground_state": {"method": "r²SCAN", "program": "dft", "energy_above_hull_meV_per_atom": 9, "magnetic_order": "none"}, "notes_on_the_results": {"notes": ["Of the sites that DFT relaxed, the cheapest is Ni3.", "Relaxing moves the nearest atoms: 6 Si by 0.09 Å inwards on average; 2 Ni by 0.02 Å outwards on average.", "A learned potential (PET-OMat) gave DFT its first guesses, and found no other low minimum by pushing the atoms around this vacancy. Also relaxed: Ni1, 0.07 eV higher (its largest move is Si's 0.15 Å); Ni2, 0.12 eV higher (its largest move is Si's 0.15 Å)."]}, "run_times": {"this_property": ["The learned potential PET-OMat, relaxations of a supercell with a vacancy (95 atoms, 3 defect positions): 2.0 min on 16 vCPUs (AMD EPYC).", "r²SCAN relaxation in a fixed cell, 4 runs (3×3×3 k-mesh): from 2.0 min (95 atoms, 4 steps) to 2.6 min (95 atoms, 5 steps) on 16 vCPUs (AMD EPYC), summing to 9.2 min.", "r²SCAN single point, 13 runs: from 29 s (16 atoms, 864 k-points) to 7.6 min (95 atoms, 144 k-points) on 16 vCPUs (AMD EPYC), summing to 46 min.", "r²SCAN single point (16 atoms, 162 k-points): 15 s on 4 vCPUs (AMD EPYC).", "Together these used 15 vCPU-hours.", "Its runs, timed or not, include those on the perfect crystal, but not any shared ones behind its element's energy."]}}